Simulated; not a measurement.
{"formula": "Ca2CuFeO3S", "space_group": "P4/nmm", "property": "magnetic ordering temperature, exchange couplings and magnons", "method": {"name": "r²SCAN fit to collinear orders' energies, with a classical Monte Carlo", "program": "The DFT code and UppASD 6.0.2", "known_error": "On insulators in our tests, it came within a quarter of the measured ordering temperature for 8 of 17, and was mostly too high."}, "notes": ["The couplings are from the energies of collinear orders, with the relaxed crystal held. 11 runs were made, in cells of up to 32 atoms. The k-meshes have 24 to 50 points.", "The Curie–Weiss temperature is much rougher than an ordering temperature, and can have the wrong sign where couplings compete.", "A coupling's neighbours are the number of such pairs that an atom of its first site has, on average.", "With the same couplings, quantum spins S would have mean-field and Curie–Weiss temperatures (S + 1)/S times as large as these classical ones.", "For Cr, Mn, Fe and Ni, r²SCAN's couplings are about 1.2 to 2.2 times too strong (judging by Alaei et al., arXiv:2504.15764). Classical spins order too low, which partly hides that in the temperature.", "The remaining notes are on the crystal's structure and ground state.", "r²SCAN can choose the wrong magnetic order, or give one to a crystal that really has none."], "caution": "Some of these results are doubtful; see the notes after them.", "values": {"neel_temperature_K": 459, "mean_field_temperature_K": 1080, "curie_weiss_temperature_K": -1120, "model_keeps_the_order": true, "magnon_bandwidth_meV": 120, "fastest_magnon_speed_km_per_s": 49, "mean_spins_with_what_they_induce_μB": {"Fe": 4.7}, "chief_couplings": [{"pair": "Fe–Fe", "distance_Å": 3.8, "neighbours": 4, "spins": "opposed", "J_meV": -70.8}, {"pair": "Fe–Fe", "distance_Å": 5.37, "neighbours": 4, "spins": "parallel", "J_meV": -0.9}, {"pair": "Fe–Fe", "distance_Å": 6.27, "neighbours": 4, "spins": "half opposed", "J_meV": -0.6}, {"pair": "Fe–Fe", "distance_Å": 9.67, "neighbours": 4, "spins": "half opposed", "J_meV": -0.13}]}, "structure": {"origin_choice": 2, "cell": {"a": 3.801, "c": 14.951}, "sites": [["Ca", "2c", 0.25, 0.25, 0.1894], ["Ca", "2c", 0.25, 0.25, 0.4137], ["Cu", "2a", 0.75, 0.25, 0], ["Fe", "2c", 0.25, 0.25, 0.6894], ["O", "2c", 0.25, 0.25, 0.5629], ["O", "4f", 0.75, 0.25, 0.2877], ["S", "2c", 0.25, 0.25, 0.9027]], "relaxed_in": "r²SCAN", "starting_structure": "a calculated one from the Materials Project"}, "measured": ["The measured magnetic order is antiferromagnetic (quoted by Luan et al., Advanced Science, 2025).", "A real order can be non-collinear, or repeat over a longer distance than any of the few arrangements that are calculated."], "ground_state": {"method": "r²SCAN", "program": "dft", "energy_above_hull_meV_per_atom": 15, "magnetic_order": "antiferromagnetic"}, "notes_on_the_results": {"notes": ["They are fitted to E = −Σ J e·e over pairs of unit vectors, so a positive J favours parallel spins. There are 4 couplings, out to 9.7 Å, which take in those of longer bonds. The fit has no separate term for one bond within that reach. The fit misses the energies by 0.03 meV per spin, where those energies span 280 meV per spin.", "All of one atom's couplings add up to: Fe +279 meV. In such a sum each counts as positive where it favours this order. In the model, parallel spins lie 285 meV per spin above this order, with the structure held.", "In the model this order is stable against every small turn, so no spiral, canting or other order lies lower.", "In one direction its order has next to no stiffness, since its layers or chains are hardly coupled or since couplings cancel, and a lone layer or chain of such spins never quite orders. So the Monte Carlo's figure is only an estimate: the temperature at which the order spreads across the finite sample that was simulated, or across one of its layers. Whether and where the real crystal orders would depend on its anisotropy and on quantum fluctuations, which are left out.", "The magnons are from linear spin-wave theory without anisotropy. The long waves' speed in the slowest direction couldn't be settled.", "The remaining notes are on the crystal's structure and ground state.", "Without a U, the gap in r²SCAN of a compound with moments on an open d shell can be several times too narrow."]}, "run_times": {"this_property": ["r²SCAN single point, 3 runs (32 atoms, spin-polarised): from 16 s (32 k-points) to 99 s (36 k-points) on 16 vCPUs (AMD EPYC), summing to 2.2 min.", "r²SCAN single point, 8 runs (spin-polarised): from 24 s (16 atoms, 50 k-points) to 94 s (32 atoms, 32 k-points) on 4 vCPUs (AMD EPYC), summing to 8.6 min.", "r²SCAN single point, with its SCF unconverged (32 atoms, 36 k-points, spin-polarised): 2.4 min on 4 vCPUs (AMD EPYC).", "UppASD, classical Heisenberg Monte Carlo temperature scan with the model's ground state and spin waves (4 spins and 32 couplings per cell, supercells of some thousands of spins): 33 s on 16 vCPUs (Intel Xeon).", "Together these used 89 vCPU-minutes."]}}